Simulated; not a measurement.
{"formula": "Na3As", "space_group": "P6_3/mmc", "property": "point defect", "of": {"defect": "Pr on Na's site", "site": ["Na", "4f", "1/3", "2/3", 0.5808]}, "method": {"name": "r²SCAN supercell at one k-point, searched from several starting structures in PBEsol, corrected for its size, and set against HSE06's band edges, with the 4f electrons of Pr held in the core, as many as Pr³⁺ has", "program": "VASP 6.6.1, with our DFT code for the band edges and the permittivity, and pydefect 0.10.1 for the correction", "known_error": "This sort of defect wasn't checked systematically, but donors' levels deeper than 0.1 eV were 0.4 eV from measured ones on average, and anion vacancies' 0.6 eV; any level at which the 4f shell of Pr gains or loses an electron is missing, and so is any charge that needs one; formation energies were 0.5 eV off for Schottky and Frenkel pairs, nearly all in halides, and a like calculation of neutral oxygen vacancies was 0.8 eV off."}, "notes": ["Charges from +2 to 0 were calculated, in a supercell of 48 atoms whose images lie 10.1 Å apart. There, at one mean-value k-point, away from Γ, VASP relaxed eleven defect structures with PBEsol, and then, with r²SCAN, the best at each charge that the defect held. A relaxation stops, often at its first step in the second functional, once it is predicted to gain under 4 meV more in the first or 8 meV in the second, and that gain is counted. One that runs out of steps may have up to 50 meV left. The size correction (after Kumagai and Oba) uses a static permittivity of 12.2 to 13.4 by axis. Of two sites it is on the one that is lowest at a charge of +2, by 0.52 eV in PBEsol. Its other charges were started only there, and on another site its levels may differ.", "Aligned by the mean electrostatic potential, HSE06's valence-band top lies 0.23 eV below r²SCAN's, and its conduction-band bottom 0.18 eV below r²SCAN's, whose gap is 0.69 eV with the supercell's settings. Unless it is said below, a deep level stays put while those edges move, so its depth changes by that edge's shift.", "Only the nearest neighbours are listed, so longer bonds may be left out."], "caution": "Some of these results are doubtful; see the notes after them.", "values": {"host_band_gap_eV": 0.74, "stable_charges": [2, 1, 0], "further_charges_may_be_stable": true, "transition_levels": [{"charges": "+2/+1", "above_valence_band_eV": 0.7, "below_conduction_band_eV": 0.04, "kind": "shallow donor"}, {"charges": "+1/0", "above_valence_band_eV": 0.73, "below_conduction_band_eV": 0.01, "kind": "shallow donor"}], "formation_energy_with_fermi_level_at_valence_band_top_eV": {"+2": -1.08, "+1": -0.38, "0": 0.36}, "formation_energy_with_fermi_level_in_mid_gap_eV": -0.33, "growth_for_these_energies": {"favours_the_defect": "most", "chemical_potentials_from_elements_at_0_K_eV": {"Pr": -1.33, "Na": 0.0}, "in_equilibrium_with": ["elemental Na", "solid PrAs from the Materials Project"]}}, "structure": {"cell": {"a": 5.04, "c": 8.976}, "sites": [["Na", "2b", 0, 0, 0.25], ["Na", "4f", "1/3", "2/3", 0.5808], ["As", "2c", "1/3", "2/3", 0.25]], "relaxed_in": "r²SCAN", "starting_structure": "a calculated one from the Materials Project"}, "ground_state": {"method": "r²SCAN", "program": "our DFT code", "energy_above_hull_meV_per_atom": 0, "magnetic_order": "none"}, "notes_on_the_results": {"notes": ["The level (+2/+1) is shallow: no deeper state of its electron was found by a search that began in PBEsol, and a hydrogen-like model with a calculated band mass of 0.12 free-electron masses binds it by roughly 0.04 eV. The level (+1/0) is shallow: no deeper state of its electron was found by a search that began in PBEsol, and a hydrogen-like model with a calculated band mass of 0.12 free-electron masses binds it by under 0.01 eV.", "At a charge of +2, it has 4 As at 2.94 to 3.04 Å and 6 Na at 3.22 to 3.58 Å, where Na had 4 As at 2.97 to 3.28 Å and 7 Na at 3.04 to 3.28 Å (of which 1 Na is now 3.60 Å away).", "The 4f electrons of Pr are held in the core, so any band edge, level or trapping that they would bring is left out. No run was made at a negative charge, since the search stops where PBEsol shows no level of the defect's own for more electrons, so such a state isn't ruled out.", "With the Fermi level less than 0.54 eV above the valence-band top its energy is below zero, so it would form until it had pushed the Fermi level back.", "The remaining notes are on the crystal's structure and ground state.", "At its size, the gap in r²SCAN is typically 20 to 40% too narrow, by our tests, and can be under half the real one."]}, "run_times": {"this_property": ["Our DFT code, r²SCAN single point (8 atoms, 75 k-points): 5 s on 4 vCPUs (Intel Xeon).", "Our DFT code, HSE06 single point with band energies (8 atoms, 81 k-points, bands at 1 k-point): 29 s on 16 vCPUs (Intel Xeon).", "Our DFT code, r²SCAN single point with band energies (8 atoms, 144 k-points, bands at 4 k-points): 8 s on 4 vCPUs (Intel Xeon).", "Our DFT code, r²SCAN DFPT Γ-point phonons, permittivity and Born charges with their ground state (8 atoms, 320 k-points, further k-points of its own for the field's response): 54 s on 16 vCPUs (Intel Xeon).", "pydefect, finite-size charge corrections, 7 runs: 2 s each on 4 vCPUs (AMD EPYC), summing to 14 s.", "Its runs, timed or not, include those on the perfect crystal, and any on an element, but not those behind its hull of competing phases."]}}